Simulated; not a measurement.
{"material": "Ge/In₀.₀₆₂₅Al₀.₁₂₅Ga₀.₈₁₂₅P₀.₈₇₅Sb₀.₁₂₅ on Ge(110)", "family": "junctions between semiconductors of different families", "design": {"substrate": "Ge", "face": "110", "first": "Ge", "second": "In0.0625Al0.125Ga0.8125P0.875Sb0.125"}, "junction": "Ge/In₀.₀₆₂₅Al₀.₁₂₅Ga₀.₈₁₂₅P₀.₈₇₅Sb₀.₁₂₅ on Ge(110)", "substrate": "Ge", "face": "110", "method": "VASP. Each layer is strained to the substrate's lattice and relaxed in r²SCAN+rVV10. Its band edges are HSE06's, plus the shift that spin–orbit coupling gives the valence edge in r²SCAN. A superlattice of the two, relaxed in r²SCAN, lines them up. An alloy's conduction edge is the centre of its lowest unfolded valley. Its valence edge comes from the centre of its cell's three top levels, split again by the standard three-band formula, with its parents' calculated splitting under this strain and the cell's own strength of spin–orbit coupling.", "check_against_measurements": {"summary": "Against 14 measured junctions between families, the barrier for holes missed by 0.38 eV on average and by up to 0.75. Ten have germanium or its tin alloy as one side, six of them from one laboratory, and all ten steps came out too large in size. Only two join a III–V to a II–VI, and both came out about 0.2 eV too small. The other two, with silicon and copper chloride, came out 0.6 eV too small, and silicon-rich layers were left out of these rules after that was seen. Ten were measured on (001), where the offset depends on the interface's make-up, and all were calculated on (110). Barriers for electrons missed by 0.34 on average, their changes were no better than predicting none, and the gaps weren't scored.", "properties": {"barrier for holes": {"bar": "missed, with values 0.38 eV off on average against a bar of 0.34, though its error in a change is 0.17 where predicting no change has 0.49", "least_change_taken_as_resolved": "0.65 eV"}}, "failed": {"barrier for electrons": "an error in a change of 0.34 eV, against a bar of 0.17 and 0.33 for predicting no change"}}, "limits": "The atoms are at rest and the interfaces abrupt. Each layer is taken as coherent and uniform, whether or not it could be grown so. This method's gaps are mostly too small, by up to about 0.3 eV in cubic III–V compounds, 0.5 in cubic II–VI ones and 0.9 in ZnO, so it can close a narrow gap that is really open. Real interfaces between families mix and dope each other, which is left out. Against the centre of the top levels in cells of 256 atoms, in r²SCAN without spin–orbit coupling, an alloy's valence edge was mostly within 0.04 eV, but up to 0.12 too low in alloys of very unlike anions, whose highest, partly localised level lay up to 0.18 above it. The small cell also mixes the valleys, so the conduction edge can lie 0.3 eV above the cell's lowest level, and is then uncertain by about 0.1.", "definition": "A barrier is the step in energy that a carrier meets in passing from the first layer into the second, as the mean of the superlattice's two interfaces. For electrons it is the second layer's conduction edge less the first's, and for holes the first layer's valence edge less the second's.", "barriers_eV": {"HSE06": {"electrons": 0.297, "holes": 0.687}, "HSE06 with spin–orbit coupling": {"electrons": 0.297, "holes": 0.736}}, "alignment_as_calculated": "of type I, with both carriers in the first layer, though its smaller barrier is near enough to zero for the method's error to change the type", "first_layer": {"material": "Ge", "cell": "four atoms", "unstrained_a_by_Vegards_law_A": 5.65, "mean_strain_in_plane_percent": 0.0, "strain_along_growth_axis_percent": -0.0, "mean_tensile_stress_in_plane_GPa": -0.1, "mean_bond_lengths_A": {"Ge–Ge": 2.447}, "band_gap_eV": {"HSE06": 0.812, "HSE06 with spin–orbit coupling": 0.716}, "HSE06_valleys_above_conduction_edge_eV": {"L": [-0.0, -0.0, 0.0, 0.0], "Γ": [0.09], "Δ": [0.24, 0.24, 0.24], "X": [0.44, 0.44, 0.44]}, "r2SCAN_splitting_of_top_two_valence_bands_eV": 0.0, "structure_before_relaxing": {"cell_A": [[3.995, 0.0, 0.0], [0.0, 5.65, 0.0], [0.0, 0.0, 3.995]], "symbols": ["Ge", "Ge", "Ge", "Ge"], "positions_A": [[0.0, 0.0, 0.999], [0.0, 1.412, 2.996], [1.998, 2.825, 2.996], [1.998, 4.238, 0.999]]}, "structure_after_relaxing": {"cell_A": [[3.995, 0.0, 0.0], [0.0, 5.65, 0.0], [0.0, 0.0, 3.995]], "symbols": ["Ge", "Ge", "Ge", "Ge"], "positions_A": [[0.0, 0.0, 0.999], [0.0, 1.412, 2.996], [1.998, 2.825, 2.996], [1.998, 4.238, 0.999]]}}, "second_layer": {"material": "In0.0625Al0.125Ga0.8125P0.875Sb0.125", "cell": "one special quasirandom structure of 32 atoms", "unstrained_a_by_Vegards_law_A": 5.551, "mean_strain_in_plane_percent": 1.78, "strain_along_growth_axis_percent": -0.9, "mean_tensile_stress_in_plane_GPa": 3.1, "mean_bond_lengths_A": {"Al–P": 2.4, "Al–Sb": 2.604, "Ga–P": 2.396, "Ga–Sb": 2.577, "In–P": 2.529}, "band_gap_eV": {"HSE06": 1.796, "HSE06 with spin–orbit coupling": 1.75}, "HSE06_valleys_above_conduction_edge_eV": {"L": [0.0, 0.01, 0.24, 0.29], "X": [0.06, 0.01, 0.05], "Δ": [0.05, 0.03, 0.07], "Γ": [0.13]}, "splitting_of_top_two_valence_bands_from_its_parents_under_this_strain_eV": 0.151, "small_cells_own_highest_level_above_the_valence_edge_eV": 0.045, "structure_before_relaxing": {"cell_A": [[7.99, 0.0, 0.0], [0.0, 11.3, 0.0], [0.0, 0.0, 7.767]], "symbols": ["Al", "P", "Ga", "P", "Ga", "Sb", "Ga", "P", "In", "P", "Ga", "P", "Ga", "P", "Ga", "Sb", "Ga", "P", "Al", "P", "Ga", "P", "Ga", "P", "Ga", "P", "Ga", "P", "Ga", "P", "Ga", "P"], "positions_A": [[0.0, 0.0, 0.971], [0.0, 1.412, 2.913], [1.998, 2.825, 2.913], [1.998, 4.238, 0.971], [0.0, 0.0, 4.855], [0.0, 1.412, 6.797], [1.998, 2.825, 6.797], [1.998, 4.238, 4.855], [0.0, 5.65, 0.971], [0.0, 7.062, 2.913], [1.998, 8.475, 2.913], [1.998, 9.888, 0.971], [0.0, 5.65, 4.855], [0.0, 7.062, 6.797], [1.998, 8.475, 6.797], [1.998, 9.888, 4.855], [3.995, 0.0, 0.971], [3.995, 1.412, 2.913], [5.993, 2.825, 2.913], [5.993, 4.238, 0.971], [3.995, 0.0, 4.855], [3.995, 1.412, 6.797], [5.993, 2.825, 6.797], [5.993, 4.238, 4.855], [3.995, 5.65, 0.971], [3.995, 7.062, 2.913], [5.993, 8.475, 2.913], [5.993, 9.888, 0.971], [3.995, 5.65, 4.855], [3.995, 7.062, 6.797], [5.993, 8.475, 6.797], [5.993, 9.888, 4.855]]}, "structure_after_relaxing": {"cell_A": [[7.99, 0.0, 0.0], [0.0, 11.3, 0.0], [0.0, 0.0, 7.78]], "symbols": ["Al", "P", "Ga", "P", "Ga", "Sb", "Ga", "P", "In", "P", "Ga", "P", "Ga", "P", "Ga", "Sb", "Ga", "P", "Al", "P", "Ga", "P", "Ga", "P", "Ga", "P", "Ga", "P", "Ga", "P", "Ga", "P"], "positions_A": [[0.004, -0.14, 1.109], [-0.024, 1.459, 2.876], [2.028, 2.801, 2.93], [2.118, 4.196, 0.986], [-0.148, -0.001, 4.725], [-0.011, 1.457, 6.832], [2.15, 2.901, 6.779], [2.024, 4.286, 4.838], [-0.018, 5.593, 0.971], [-0.022, 7.117, 2.982], [2.037, 8.342, 2.826], [2.022, 9.842, 1.003], [0.0, 5.661, 4.863], [-0.023, 7.119, 6.745], [2.008, 8.376, 6.915], [2.021, 9.902, 4.851], [4.001, -0.014, 0.979], [4.021, 1.433, 2.907], [5.97, 2.826, 2.914], [5.869, 4.202, 0.998], [4.117, 0.104, 4.86], [4.03, 1.44, 6.814], [5.861, 2.938, 6.807], [5.971, 4.288, 4.84], [4.014, 5.639, 0.992], [4.015, 7.032, 2.898], [5.947, 8.455, 2.926], [5.971, 9.859, 0.996], [3.996, 5.672, 4.846], [4.01, 7.04, 6.83], [5.976, 8.487, 6.798], [5.946, 9.887, 4.837]]}}, "superlattice_before_relaxing": {"cell_A": [[7.99, 0.0, 0.0], [0.0, 11.3, 0.0], [0.0, 0.0, 31.54]], "symbols": ["Ge", "Ge", "Ge", "Ge", "Ge", "Ge", "Ge", "Ge", "Ge", "Ge", "Ge", "Ge", "Ge", "Ge", "Ge", "Ge", "Ge", "Ge", "Ge", "Ge", "Ge", "Ge", "Ge", "Ge", "Ge", "Ge", "Ge", "Ge", "Ge", "Ge", "Ge", "Ge", "Ge", "Ge", "Ge", "Ge", "Ge", "Ge", "Ge", "Ge", "Ge", "Ge", "Ge", "Ge", "Ge", "Ge", "Ge", "Ge", "Ge", "Ge", "Ge", "Ge", "Ge", "Ge", "Ge", "Ge", "Ge", "Ge", "Ge", "Ge", "Ge", "Ge", "Ge", "Ge", "Al", "P", "Ga", "P", "Ga", "Sb", "Ga", "P", "In", "P", "Ga", "P", "Ga", "P", "Ga", "Sb", "Ga", "P", "Al", "P", "Ga", "P", "Ga", "P", "Ga", "P", "Ga", "P", "Ga", "P", "Ga", "P", "Al", "P", "Ga", "P", "Ga", "Sb", "Ga", "P", "In", "P", "Ga", "P", "Ga", "P", "Ga", "Sb", "Ga", "P", "Al", "P", "Ga", "P", "Ga", "P", "Ga", "P", "Ga", "P", "Ga", "P", "Ga", "P"], "positions_A": [[7.99, 0.0, 0.999], [7.99, 1.412, 2.996], [1.998, 2.825, 2.996], [1.998, 4.238, 0.999], [7.99, 0.0, 4.994], [7.99, 1.412, 6.992], [1.998, 2.825, 6.992], [1.998, 4.238, 4.994], [7.99, 0.0, 8.989], [7.99, 1.412, 10.987], [1.998, 2.825, 10.987], [1.998, 4.238, 8.989], [7.99, 0.0, 12.984], [7.99, 1.412, 14.982], [1.998, 2.825, 14.982], [1.998, 4.238, 12.984], [7.99, 5.65, 0.999], [7.99, 7.062, 2.996], [1.998, 8.475, 2.996], [1.998, 9.888, 0.999], [7.99, 5.65, 4.994], [7.99, 7.062, 6.992], [1.998, 8.475, 6.992], [1.998, 9.888, 4.994], [7.99, 5.65, 8.989], [7.99, 7.062, 10.987], [1.998, 8.475, 10.987], [1.998, 9.888, 8.989], [7.99, 5.65, 12.984], [7.99, 7.062, 14.982], [1.998, 8.475, 14.982], [1.998, 9.888, 12.984], [3.995, 0.0, 0.999], [3.995, 1.412, 2.996], [5.993, 2.825, 2.996], [5.993, 4.238, 0.999], [3.995, 0.0, 4.994], [3.995, 1.412, 6.992], [5.993, 2.825, 6.992], [5.993, 4.238, 4.994], [3.995, 0.0, 8.989], [3.995, 1.412, 10.987], [5.993, 2.825, 10.987], [5.993, 4.238, 8.989], [3.995, 0.0, 12.984], [3.995, 1.412, 14.982], [5.993, 2.825, 14.982], [5.993, 4.238, 12.984], [3.995, 5.65, 0.999], [3.995, 7.062, 2.996], [5.993, 8.475, 2.996], [5.993, 9.888, 0.999], [3.995, 5.65, 4.994], [3.995, 7.062, 6.992], [5.993, 8.475, 6.992], [5.993, 9.888, 4.994], [3.995, 5.65, 8.989], [3.995, 7.062, 10.987], [5.993, 8.475, 10.987], [5.993, 9.888, 8.989], [3.995, 5.65, 12.984], [3.995, 7.062, 14.982], [5.993, 8.475, 14.982], [5.993, 9.888, 12.984], [0.004, 11.16, 17.09], [7.967, 1.459, 18.856], [2.028, 2.801, 18.911], [2.118, 4.196, 16.967], [7.842, 11.299, 20.705], [7.979, 1.457, 22.813], [2.15, 2.901, 22.76], [2.024, 4.286, 20.819], [7.973, 5.593, 16.951], [7.969, 7.117, 18.962], [2.037, 8.342, 18.806], [2.022, 9.842, 16.983], [0.0, 5.661, 20.844], [7.968, 7.119, 22.725], [2.008, 8.376, 22.896], [2.021, 9.902, 20.831], [4.001, 11.286, 16.96], [4.021, 1.433, 18.888], [5.97, 2.826, 18.895], [5.869, 4.202, 16.978], [4.117, 0.104, 20.841], [4.03, 1.44, 22.795], [5.861, 2.938, 22.788], [5.971, 4.288, 20.821], [4.014, 5.639, 16.973], [4.015, 7.032, 18.879], [5.947, 8.455, 18.907], [5.971, 9.859, 16.976], [3.996, 5.672, 20.827], [4.01, 7.04, 22.81], [5.976, 8.487, 22.779], [5.946, 9.887, 20.818], [0.004, 11.16, 24.87], [7.967, 1.459, 26.636], [2.028, 2.801, 26.691], [2.118, 4.196, 24.747], [7.842, 11.299, 28.485], [7.979, 1.457, 30.592], [2.15, 2.901, 30.54], [2.024, 4.286, 28.598], [7.973, 5.593, 24.731], [7.969, 7.117, 26.742], [2.037, 8.342, 26.586], [2.022, 9.842, 24.763], [0.0, 5.661, 28.623], [7.968, 7.119, 30.505], [2.008, 8.376, 30.676], [2.021, 9.902, 28.611], [4.001, 11.286, 24.739], [4.021, 1.433, 26.668], [5.97, 2.826, 26.674], [5.869, 4.202, 24.758], [4.117, 0.104, 28.621], [4.03, 1.44, 30.574], [5.861, 2.938, 30.567], [5.971, 4.288, 28.6], [4.014, 5.639, 24.752], [4.015, 7.032, 26.659], [5.947, 8.455, 26.687], [5.971, 9.859, 24.756], [3.996, 5.672, 28.606], [4.01, 7.04, 30.59], [5.976, 8.487, 30.559], [5.946, 9.887, 28.598]]}, "superlattice_after_relaxing": {"cell_A": [[7.99, 0.0, 0.0], [0.0, 11.3, 0.0], [0.0, 0.0, 31.54]], "symbols": ["Ge", "Ge", "Ge", "Ge", "Ge", "Ge", "Ge", "Ge", "Ge", "Ge", "Ge", "Ge", "Ge", "Ge", "Ge", "Ge", "Ge", "Ge", "Ge", "Ge", "Ge", "Ge", "Ge", "Ge", "Ge", "Ge", "Ge", "Ge", "Ge", "Ge", "Ge", "Ge", "Ge", "Ge", "Ge", "Ge", "Ge", "Ge", "Ge", "Ge", "Ge", "Ge", "Ge", "Ge", "Ge", "Ge", "Ge", "Ge", "Ge", "Ge", "Ge", "Ge", "Ge", "Ge", "Ge", "Ge", "Ge", "Ge", "Ge", "Ge", "Ge", "Ge", "Ge", "Ge", "Al", "P", "Ga", "P", "Ga", "Sb", "Ga", "P", "In", "P", "Ga", "P", "Ga", "P", "Ga", "Sb", "Ga", "P", "Al", "P", "Ga", "P", "Ga", "P", "Ga", "P", "Ga", "P", "Ga", "P", "Ga", "P", "Al", "P", "Ga", "P", "Ga", "Sb", "Ga", "P", "In", "P", "Ga", "P", "Ga", "P", "Ga", "Sb", "Ga", "P", "Al", "P", "Ga", "P", "Ga", "P", "Ga", "P", "Ga", "P", "Ga", "P", "Ga", "P"], "positions_A": [[7.997, -0.058, 1.119], [7.999, 1.493, 3.011], [2.001, 2.929, 2.968], [2.032, 4.314, 0.94], [7.994, 0.109, 5.026], [7.991, 1.509, 7.02], [1.999, 2.919, 7.007], [1.995, 4.317, 4.992], [7.992, 0.09, 9.006], [7.989, 1.508, 10.995], [1.994, 2.928, 11.022], [1.999, 4.334, 9.008], [7.99, 0.112, 12.992], [7.995, 1.414, 15.052], [2.01, 2.835, 15.011], [1.999, 4.334, 13.044], [7.984, 5.697, 0.993], [7.999, 7.174, 2.966], [2.013, 8.591, 3.064], [2.028, 9.874, 1.004], [7.992, 5.742, 4.962], [7.992, 7.154, 6.968], [2.002, 8.565, 7.021], [1.996, 9.993, 5.046], [7.99, 5.743, 8.965], [7.989, 7.142, 10.964], [1.996, 8.556, 11.01], [2.001, 9.975, 9.018], [7.987, 5.757, 12.975], [7.994, 7.181, 14.951], [2.018, 8.564, 14.962], [2.001, 9.999, 12.984], [4.002, 0.067, 0.948], [3.993, 1.503, 2.955], [5.996, 2.912, 2.99], [5.964, 4.321, 0.995], [3.997, 0.096, 4.974], [3.999, 1.506, 6.98], [5.995, 2.92, 7.012], [6.001, 4.314, 4.999], [3.996, 0.095, 8.986], [3.997, 1.52, 10.979], [5.996, 2.929, 11.016], [5.993, 4.334, 9.008], [3.993, 0.104, 12.964], [3.988, 1.388, 15.032], [5.978, 2.816, 14.988], [5.99, 4.328, 13.036], [4.005, 5.757, 1.029], [3.993, 7.178, 3.02], [5.985, 8.579, 3.01], [5.974, 9.888, 0.948], [4.0, 5.722, 4.988], [3.998, 7.149, 6.987], [5.993, 8.57, 7.004], [6.0, 9.989, 5.008], [3.997, 5.745, 8.993], [3.997, 7.148, 10.996], [5.995, 8.561, 11.021], [5.993, 9.976, 9.016], [3.997, 5.755, 13.007], [3.986, 7.089, 15.054], [5.968, 8.551, 15.009], [5.986, 9.996, 13.016], [0.0, 11.195, 16.996], [7.96, 1.381, 18.853], [2.021, 2.695, 18.94], [2.083, 4.092, 17.009], [7.836, 11.199, 20.683], [7.978, 1.366, 22.79], [2.149, 2.813, 22.749], [2.024, 4.206, 20.82], [7.977, 5.545, 16.945], [7.961, 7.018, 18.989], [2.021, 8.235, 18.749], [1.999, 9.816, 16.965], [-0.002, 5.571, 20.865], [7.967, 7.03, 22.744], [2.006, 8.292, 22.869], [2.022, 9.806, 20.783], [3.993, 11.216, 17.003], [4.023, 1.351, 18.931], [5.971, 2.738, 18.899], [5.895, 4.094, 16.961], [4.116, 0.013, 20.862], [4.027, 1.354, 22.804], [5.86, 2.85, 22.769], [5.965, 4.211, 20.811], [3.999, 5.526, 16.954], [4.014, 6.929, 18.865], [5.955, 8.359, 18.902], [5.987, 9.834, 17.015], [3.993, 5.596, 20.827], [4.008, 6.957, 22.808], [5.977, 8.396, 22.769], [5.94, 9.793, 20.811], [0.002, 11.075, 24.854], [7.968, 1.364, 26.631], [2.029, 2.704, 26.656], [2.116, 4.108, 24.728], [7.839, 11.196, 28.483], [7.973, 1.442, 30.544], [2.148, 2.886, 30.503], [2.022, 4.197, 28.532], [7.973, 5.509, 24.754], [7.971, 7.044, 26.766], [2.037, 8.272, 26.572], [2.02, 9.76, 24.738], [0.001, 5.552, 28.626], [7.97, 6.975, 30.554], [1.995, 8.271, 30.7], [2.016, 9.803, 28.623], [4.001, 11.197, 24.738], [4.02, 1.336, 26.665], [5.97, 2.727, 26.641], [5.869, 4.114, 24.738], [4.118, 0.007, 28.622], [4.037, 1.436, 30.525], [5.864, 2.944, 30.552], [5.974, 4.201, 28.538], [4.01, 5.553, 24.744], [4.013, 6.957, 26.644], [5.949, 8.374, 26.657], [5.972, 9.776, 24.732], [3.997, 5.568, 28.572], [4.014, 6.982, 30.536], [5.993, 8.403, 30.53], [5.95, 9.789, 28.565]]}, "run_times": ["r²SCAN+rVV10 relaxation of a strained layer in VASP, 2 runs (4 to 32 atoms): 65 to 1,619 s each on 16 vCPUs (Intel Xeon).", "r²SCAN and HSE06 levels of a strained layer in VASP, 2 runs (4 to 32 atoms): 246 to 1,671 s each on 16 vCPUs (Intel Xeon).", "r²SCAN levels of a strained layer, without and with spin–orbit coupling, in VASP, 2 runs (4 to 32 atoms): 62 to 676 s each on 16 vCPUs (Intel Xeon).", "r²SCAN relaxation of the superlattice in VASP (128 atoms): 2,616 s on 60 vCPUs (Intel Xeon)."]}